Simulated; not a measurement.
{"formula": "SrSb", "space_group": "P6_3/mmc", "property": "plasma frequency and Fermi velocity", "method": {"name": "r²SCAN+rVV10", "program": "The DFT code and BoltzTraP2 26.3.1", "known_error": "In our tests on 28 metals, its plasma frequencies missed the measured ones by 13% in the median and were mostly too high, most of all in the magnets Fe and FeSn, at 1.7 and 2.6 times the measured."}, "caution": "Some of these results are doubtful; see the notes after them.", "structure": {"cell": {"a": 5.107, "c": 6.515}, "sites": [["Sr", "2c", "1/3", "2/3", 0.25], ["Sb", "2a", 0, 0, 0]], "relaxed_in": "r²SCAN+rVV10", "starting_structure": "a calculated one from the Alexandria database"}, "values": {"plasma_frequency_eV": null, "rms_fermi_velocity_1e5_m_per_s": null, "resistivity_times_mean_free_path_1e-16_ohm_m2": null}, "ground_state": {"method": "r²SCAN+rVV10", "program": "dft", "energy_above_hull_meV_per_atom": 18, "magnetic_order": "none"}, "notes_on_the_results": {"notes": ["The sums over the Fermi surface are at 300 K, without spin–orbit coupling. The plasma frequency is Drude's, unscreened. All electrons are taken to have one mean free path λ, which isn't calculated. Correlations that make electrons heavier are left out. The figures below failed a check, so they are only a guide, and aren't given as values.", "The plasma frequency is 0.94 eV in the ab plane and 7.22 along c, with a root mean square of 4.24. The root-mean-square velocity is 10.4 × 10⁵ m/s. On their own k-mesh, these sums have 0.24 states per eV and atom at the Fermi level.", "The resistivity times λ is 184 × 10⁻¹⁶ Ω m² in the ab plane and 13.3 along c, with a harmonic mean of 34.9.", "These figures aren't settled: between the two densest k-meshes that were used, the lowest, the middle and the highest plasma frequency differ by 0.01, 0.01 and 1.09 eV, and their root mean square by 15%.", "A check of the slopes at some points suggests that the interpolation makes the plasma frequency about 3% too low.", "The remaining notes are on the crystal's structure and ground state.", "The crystal lies 18 meV per atom above another structure of this formula, one built by analogy with a form of SrAs, in space group P-62m.", "Spin–orbit coupling takes the ground state's density of states at the Fermi level from 0.25 to 0.32 per eV per atom."]}, "run_times": {"this_property": ["r²SCAN+rVV10 single point with band energies, 2 runs (4 atoms, 384 k-points): 10 s (bands at 48 k-points) and 12 s (bands at 126 k-points) on 4 vCPUs (AMD EPYC).", "r²SCAN+rVV10 single point with band energies, 15 runs (4 atoms, 384 k-points): from 6 s (bands at 296 k-points) to 28 s (bands at 3,487 k-points) on 16 vCPUs (AMD EPYC), summing to 3.5 min.", "BoltzTraP2, band interpolation and Boltzmann transport, 5 runs (4 atoms, 3 bands): from 4 s (48 irreducible k-points) to 31 s (1,905 irreducible k-points) on 4 vCPUs (AMD EPYC), summing to 53 s.", "BoltzTraP2, band interpolation and Boltzmann transport, 2 runs (4 atoms, 3 bands): 6.5 min (5,103 irreducible k-points) and 32 min (13,949 irreducible k-points) on 32 vCPUs (AMD EPYC).", "Together these used 21 vCPU-hours."]}}